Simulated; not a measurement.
{"formula": "LaSe", "space_group": "Fm-3m", "property": "relaxed structure and ground state", "method": {"name": "optB86b-vdW", "program": "VASP 6.6.1", "in_general": "The crystal is relaxed with density functional theory in VASP, a plane-wave PAW code, using optB86b-vdW, a nonlocal van der Waals functional, with spin. DFT starts from a learned potential's guess (PET-MAD or PET-OMat) where that lies near the starting structure, and from the starting structure too where the guess goes far. A few collinear magnetic orders are tried wherever a moment survives, and the relaxation keeps the starting symmetry unless such an order lowers it. All this is at 0 K, for perfectly ordered crystals, without zero-point energy, spin–orbit coupling or a Hubbard U. VASP gives the energies, forces and stresses, and our own optimiser moves the atoms and the cell, with the stress corrected for the finite cutoff."}, "values": {"volume_Å3_per_atom": 27.89, "density_g_per_cm3": 6.49, "formation_energy_eV_per_atom": -2.039, "band_gap_eV": 0.0, "magnetic_order": "none"}, "structure": {"cell": {"a": 6.065}, "sites": [["La", "4a", 0, 0, 0], ["Se", "4b", 0.5, 0.5, 0.5]], "relaxed_in": "optB86b-vdW", "starting_structure": "a measured one from the Crystallography Open Database", "before_relaxation": {"space_group": "Fm-3m", "cell": {"a": 6.044}, "sites": [["La", "4a", 0, 0, 0], ["Se", "4b", 0.5, 0.5, 0.5]]}}, "measured": ["Measured at an unlisted temperature: a = 6.044 Å (Inorganic Materials (USSR) 5, 217, 1969; COD 1539378). The relaxed volume is 1.1% larger."], "notes_on_the_results": {"notes": ["Relaxed LaSe: space group Fm-3m, 2 atoms in the primitive cell, 27.89 Å³ per atom, 6.49 g/cm³", "Neighbours: La has 6 Se at 3.03 Å [LaSe₆ octahedron]. Se has 6 La at 3.03 Å.", "Formation energy: −2.039 eV per atom, from double hcp La (space group P6_3/mmc) and trigonal Se (space group P3_121).", "Magnetism: no moments. No lower state came from starting with parallel spins.", "Band gap (optB86b-vdW): none, so it is a metal. The density of states at the Fermi level, averaged over about 0.1 eV, is 0.66 per eV per atom."]}, "run_times": {"this_calculation": ["VASP, optB86b-vdW single point, 3 runs (2 atoms, light settings): from 6 s (9×9×9 k-mesh) to 20 s (5×5×5 k-mesh, spin-polarised) on 16 vCPUs, summing to 42 s.", "The learned potential PET-OMat, finite-difference Hessian to precondition DFT's relaxation, 2 runs (2 atoms): 10 to 11 s each on 4 vCPUs (AMD EPYC).", "VASP, optB86b-vdW relaxation, 2 runs (2 atoms, 3 steps): 43 s (9×9×9 k-mesh) and 85 s (2,000 k-points) on 16 vCPUs.", "VASP, optB86b-vdW single point with band energies (2 atoms, 9×9×9 k-mesh, bands at 72 k-points): 25 s on 16 vCPUs (Intel Xeon).", "Together these used 53 vCPU-minutes."]}}